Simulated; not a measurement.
{"material": "Hg₀.₃₇₅Zn₀.₆₂₅S₀.₃₁₂₅Se₀.₆₈₇₅/InP on InP(110)", "family": "junctions between semiconductors of different families", "design": {"substrate": "InP", "face": "110", "first": "Hg0.375Zn0.625S0.3125Se0.6875", "second": "InP"}, "junction": "Hg₀.₃₇₅Zn₀.₆₂₅S₀.₃₁₂₅Se₀.₆₈₇₅/InP on InP(110)", "substrate": "InP", "face": "110", "method": "VASP. Each layer is strained to the substrate's lattice and relaxed in r²SCAN+rVV10. Its band edges are HSE06's, plus the shift that spin–orbit coupling gives the valence edge in r²SCAN. A superlattice of the two, relaxed in r²SCAN, lines them up. An alloy's conduction edge is the centre of its lowest unfolded valley. Its valence edge comes from the centre of its cell's three top levels, split again by the standard three-band formula, with its parents' calculated splitting under this strain and the cell's own strength of spin–orbit coupling.", "check_against_measurements": {"summary": "Against 14 measured junctions between families, the barrier for holes missed by 0.38 eV on average and by up to 0.75. Ten have germanium or its tin alloy as one side, six of them from one laboratory, and all ten steps came out too large in size. Only two join a III–V to a II–VI, and both came out about 0.2 eV too small. The other two, with silicon and copper chloride, came out 0.6 eV too small, and silicon-rich layers were left out of these rules after that was seen. Ten were measured on (001), where the offset depends on the interface's make-up, and all were calculated on (110). Barriers for electrons missed by 0.34 on average, their changes were no better than predicting none, and the gaps weren't scored.", "properties": {"barrier for holes": {"bar": "missed, with values 0.38 eV off on average against a bar of 0.34, though its error in a change is 0.17 where predicting no change has 0.49", "least_change_taken_as_resolved": "0.65 eV"}}, "failed": {"barrier for electrons": "an error in a change of 0.34 eV, against a bar of 0.17 and 0.33 for predicting no change"}}, "limits": "The atoms are at rest and the interfaces abrupt. Each layer is taken as coherent and uniform, whether or not it could be grown so. This method's gaps are mostly too small, by up to about 0.3 eV in cubic III–V compounds, 0.5 in cubic II–VI ones and 0.9 in ZnO, so it can close a narrow gap that is really open. Real interfaces between families mix and dope each other, which is left out. Against the centre of the top levels in cells of 256 atoms, in r²SCAN without spin–orbit coupling, an alloy's valence edge was mostly within 0.04 eV, but up to 0.12 too low in alloys of very unlike anions, whose highest, partly localised level lay up to 0.18 above it. The small cell also mixes the valleys, so the conduction edge can lie 0.3 eV above the cell's lowest level, and is then uncertain by about 0.1.", "definition": "A barrier is the step in energy that a carrier meets in passing from the first layer into the second, as the mean of the superlattice's two interfaces. For electrons it is the second layer's conduction edge less the first's, and for holes the first layer's valence edge less the second's.", "barriers_eV": {"HSE06": {"electrons": 0.411, "holes": -0.196}, "HSE06 with spin–orbit coupling": {"electrons": 0.411, "holes": -0.183}}, "alignment_as_calculated": "of type II, with electrons in the first layer and holes in the second, whose edges lie 0.97 eV apart, though its smaller barrier is near enough to zero for the method's error to change the type", "first_layer": {"material": "Hg0.375Zn0.625S0.3125Se0.6875", "cell": "one special quasirandom structure of 32 atoms", "unstrained_a_by_Vegards_law_A": 5.757, "mean_strain_in_plane_percent": 2.22, "strain_along_growth_axis_percent": -2.15, "mean_tensile_stress_in_plane_GPa": 2.5, "mean_bond_lengths_A": {"Hg–S": 2.579, "Hg–Se": 2.663, "Zn–S": 2.391, "Zn–Se": 2.472}, "band_gap_eV": {"HSE06": 1.196, "HSE06 with spin–orbit coupling": 1.156}, "HSE06_valleys_above_conduction_edge_eV": {"Γ": [0.0], "L": [1.43, 1.43, 1.71, 1.72], "X": [2.43, 2.43, 2.32], "Δ": [2.51, 2.51, 2.42]}, "splitting_of_top_two_valence_bands_from_its_parents_under_this_strain_eV": 0.151, "small_cells_own_highest_level_above_the_valence_edge_eV": 0.044, "structure_before_relaxing": {"cell_A": [[8.323, 0.0, 0.0], [0.0, 11.77, 0.0], [0.0, 0.0, 8.035]], "symbols": ["Hg", "Se", "Hg", "S", "Zn", "Se", "Hg", "Se", "Hg", "S", "Zn", "Se", "Hg", "Se", "Zn", "S", "Zn", "Se", "Zn", "Se", "Zn", "Se", "Zn", "Se", "Hg", "S", "Zn", "Se", "Zn", "S", "Zn", "Se"], "positions_A": [[0.0, 0.0, 1.004], [0.0, 1.471, 3.013], [2.081, 2.942, 3.013], [2.081, 4.414, 1.004], [0.0, 0.0, 5.022], [0.0, 1.471, 7.031], [2.081, 2.942, 7.031], [2.081, 4.414, 5.022], [0.0, 5.885, 1.004], [0.0, 7.356, 3.013], [2.081, 8.828, 3.013], [2.081, 10.299, 1.004], [0.0, 5.885, 5.022], [0.0, 7.356, 7.031], [2.081, 8.828, 7.031], [2.081, 10.299, 5.022], [4.161, 0.0, 1.004], [4.161, 1.471, 3.013], [6.242, 2.942, 3.013], [6.242, 4.414, 1.004], [4.161, 0.0, 5.022], [4.161, 1.471, 7.031], [6.242, 2.942, 7.031], [6.242, 4.414, 5.022], [4.161, 5.885, 1.004], [4.161, 7.356, 3.013], [6.242, 8.828, 3.013], [6.242, 10.299, 1.004], [4.161, 5.885, 5.022], [4.161, 7.356, 7.031], [6.242, 8.828, 7.031], [6.242, 10.299, 5.022]]}, "structure_after_relaxing": {"cell_A": [[8.323, 0.0, 0.0], [0.0, 11.77, 0.0], [0.0, 0.0, 7.967]], "symbols": ["Hg", "Se", "Hg", "S", "Zn", "Se", "Hg", "Se", "Hg", "S", "Zn", "Se", "Hg", "Se", "Zn", "S", "Zn", "Se", "Zn", "Se", "Zn", "Se", "Zn", "Se", "Hg", "S", "Zn", "Se", "Zn", "S", "Zn", "Se"], "positions_A": [[-0.032, -0.176, 0.986], [-0.095, 1.444, 3.107], [2.141, 2.871, 2.979], [2.092, 4.499, 1.004], [0.04, -0.151, 4.979], [-0.092, 1.452, 6.844], [2.137, 2.9, 6.971], [2.218, 4.646, 4.963], [-0.0, 5.96, 1.049], [0.012, 7.654, 3.009], [2.105, 8.842, 3.095], [2.227, 10.184, 1.006], [-0.105, 5.909, 4.944], [0.015, 7.649, 6.961], [2.188, 8.884, 6.865], [2.095, 10.327, 4.97], [4.193, -0.109, 1.0], [4.277, 1.308, 2.996], [6.207, 2.866, 3.03], [6.227, 4.271, 1.0], [4.127, -0.159, 4.973], [4.27, 1.308, 6.961], [6.208, 2.869, 6.925], [6.044, 4.402, 4.972], [4.152, 6.012, 1.013], [4.166, 7.531, 3.117], [6.227, 8.755, 3.04], [6.091, 10.12, 1.007], [4.182, 6.103, 4.974], [4.164, 7.517, 6.847], [6.151, 8.807, 6.918], [6.24, 10.285, 4.967]]}}, "second_layer": {"material": "InP", "cell": "four atoms", "unstrained_a_by_Vegards_law_A": 5.885, "mean_strain_in_plane_percent": 0.0, "strain_along_growth_axis_percent": -0.0, "mean_tensile_stress_in_plane_GPa": -0.0, "mean_bond_lengths_A": {"In–P": 2.548}, "band_gap_eV": {"HSE06": 1.411, "HSE06 with spin–orbit coupling": 1.384}, "HSE06_valleys_above_conduction_edge_eV": {"Γ": [0.0], "L": [0.81, 0.81, 0.81, 0.81], "X": [0.97, 0.97, 0.97], "Δ": [1.04, 1.04, 1.04]}, "r2SCAN_splitting_of_top_two_valence_bands_eV": 0.0, "structure_before_relaxing": {"cell_A": [[4.161, 0.0, 0.0], [0.0, 5.885, 0.0], [0.0, 0.0, 4.161]], "symbols": ["In", "P", "In", "P"], "positions_A": [[0.0, 0.0, 1.04], [0.0, 1.471, 3.121], [2.081, 2.942, 3.121], [2.081, 4.414, 1.04]]}, "structure_after_relaxing": {"cell_A": [[4.161, 0.0, 0.0], [0.0, 5.885, 0.0], [0.0, 0.0, 4.161]], "symbols": ["In", "P", "In", "P"], "positions_A": [[0.0, 0.0, 1.04], [0.0, 1.471, 3.121], [2.081, 2.942, 3.121], [2.081, 4.414, 1.04]]}}, "superlattice_before_relaxing": {"cell_A": [[8.323, 0.0, 0.0], [0.0, 11.77, 0.0], [0.0, 0.0, 32.579]], "symbols": ["Hg", "Se", "Hg", "S", "Zn", "Se", "Hg", "Se", "Hg", "S", "Zn", "Se", "Hg", "Se", "Zn", "S", "Zn", "Se", "Zn", "Se", "Zn", "Se", "Zn", "Se", "Hg", "S", "Zn", "Se", "Zn", "S", "Zn", "Se", "Hg", "Se", "Hg", "S", "Zn", "Se", "Hg", "Se", "Hg", "S", "Zn", "Se", "Hg", "Se", "Zn", "S", "Zn", "Se", "Zn", "Se", "Zn", "Se", "Zn", "Se", "Hg", "S", "Zn", "Se", "Zn", "S", "Zn", "Se", "In", "P", "In", "P", "In", "P", "In", "P", "In", "P", "In", "P", "In", "P", "In", "P", "In", "P", "In", "P", "In", "P", "In", "P", "In", "P", "In", "P", "In", "P", "In", "P", "In", "P", "In", "P", "In", "P", "In", "P", "In", "P", "In", "P", "In", "P", "In", "P", "In", "P", "In", "P", "In", "P", "In", "P", "In", "P", "In", "P", "In", "P", "In", "P"], "positions_A": [[8.291, 11.594, 0.986], [8.228, 1.444, 3.107], [2.141, 2.871, 2.979], [2.092, 4.499, 1.004], [0.04, 11.619, 4.979], [8.231, 1.452, 6.844], [2.137, 2.9, 6.971], [2.218, 4.646, 4.963], [8.323, 5.96, 1.049], [0.012, 7.654, 3.009], [2.105, 8.842, 3.095], [2.227, 10.184, 1.006], [8.217, 5.909, 4.944], [0.015, 7.649, 6.961], [2.188, 8.884, 6.865], [2.095, 10.327, 4.97], [4.193, 11.661, 1.0], [4.277, 1.308, 2.996], [6.207, 2.866, 3.03], [6.227, 4.271, 1.0], [4.127, 11.611, 4.973], [4.27, 1.308, 6.961], [6.208, 2.869, 6.925], [6.044, 4.402, 4.972], [4.152, 6.012, 1.013], [4.166, 7.531, 3.117], [6.227, 8.755, 3.04], [6.091, 10.12, 1.007], [4.182, 6.103, 4.974], [4.164, 7.517, 6.847], [6.151, 8.807, 6.918], [6.24, 10.285, 4.967], [8.291, 11.594, 8.953], [8.228, 1.444, 11.074], [2.141, 2.871, 10.946], [2.092, 4.499, 8.971], [0.04, 11.619, 12.946], [8.231, 1.452, 14.81], [2.137, 2.9, 14.938], [2.218, 4.646, 12.93], [8.323, 5.96, 9.016], [0.012, 7.654, 10.976], [2.105, 8.842, 11.062], [2.227, 10.184, 8.972], [8.217, 5.909, 12.911], [0.015, 7.649, 14.928], [2.188, 8.884, 14.832], [2.095, 10.327, 12.937], [4.193, 11.661, 8.967], [4.277, 1.308, 10.963], [6.207, 2.866, 10.997], [6.227, 4.271, 8.967], [4.127, 11.611, 12.939], [4.27, 1.308, 14.928], [6.208, 2.869, 14.892], [6.044, 4.402, 12.939], [4.152, 6.012, 8.98], [4.166, 7.531, 11.084], [6.227, 8.755, 11.007], [6.091, 10.12, 8.974], [4.182, 6.103, 12.941], [4.164, 7.517, 14.814], [6.151, 8.807, 14.884], [6.24, 10.285, 12.934], [0.0, 0.0, 16.974], [0.0, 1.471, 19.055], [2.081, 2.942, 19.055], [2.081, 4.414, 16.974], [0.0, 0.0, 21.136], [0.0, 1.471, 23.216], [2.081, 2.942, 23.216], [2.081, 4.414, 21.136], [0.0, 0.0, 25.297], [0.0, 1.471, 27.378], [2.081, 2.942, 27.378], [2.081, 4.414, 25.297], [0.0, 0.0, 29.458], [0.0, 1.471, 31.539], [2.081, 2.942, 31.539], [2.081, 4.414, 29.458], [0.0, 5.885, 16.974], [0.0, 7.356, 19.055], [2.081, 8.828, 19.055], [2.081, 10.299, 16.974], [0.0, 5.885, 21.136], [0.0, 7.356, 23.216], [2.081, 8.828, 23.216], [2.081, 10.299, 21.136], [0.0, 5.885, 25.297], [0.0, 7.356, 27.378], [2.081, 8.828, 27.378], [2.081, 10.299, 25.297], [0.0, 5.885, 29.458], [0.0, 7.356, 31.539], [2.081, 8.828, 31.539], [2.081, 10.299, 29.458], [4.161, 0.0, 16.974], [4.161, 1.471, 19.055], [6.242, 2.942, 19.055], [6.242, 4.414, 16.974], [4.161, 0.0, 21.136], [4.161, 1.471, 23.216], [6.242, 2.942, 23.216], [6.242, 4.414, 21.136], [4.161, 0.0, 25.297], [4.161, 1.471, 27.378], [6.242, 2.942, 27.378], [6.242, 4.414, 25.297], [4.161, 0.0, 29.458], [4.161, 1.471, 31.539], [6.242, 2.942, 31.539], [6.242, 4.414, 29.458], [4.161, 5.885, 16.974], [4.161, 7.356, 19.055], [6.242, 8.828, 19.055], [6.242, 10.299, 16.974], [4.161, 5.885, 21.136], [4.161, 7.356, 23.216], [6.242, 8.828, 23.216], [6.242, 10.299, 21.136], [4.161, 5.885, 25.297], [4.161, 7.356, 27.378], [6.242, 8.828, 27.378], [6.242, 10.299, 25.297], [4.161, 5.885, 29.458], [4.161, 7.356, 31.539], [6.242, 8.828, 31.539], [6.242, 10.299, 29.458]]}, "superlattice_after_relaxing": {"cell_A": [[8.323, 0.0, 0.0], [0.0, 11.77, 0.0], [0.0, 0.0, 32.579]], "symbols": ["Hg", "Se", "Hg", "S", "Zn", "Se", "Hg", "Se", "Hg", "S", "Zn", "Se", "Hg", "Se", "Zn", "S", "Zn", "Se", "Zn", "Se", "Zn", "Se", "Zn", "Se", "Hg", "S", "Zn", "Se", "Zn", "S", "Zn", "Se", "Hg", "Se", "Hg", "S", "Zn", "Se", "Hg", "Se", "Hg", "S", "Zn", "Se", "Hg", "Se", "Zn", "S", "Zn", "Se", "Zn", "Se", "Zn", "Se", "Zn", "Se", "Hg", "S", "Zn", "Se", "Zn", "S", "Zn", "Se", "In", "P", "In", "P", "In", "P", "In", "P", "In", "P", "In", "P", "In", "P", "In", "P", "In", "P", "In", "P", "In", "P", "In", "P", "In", "P", "In", "P", "In", "P", "In", "P", "In", "P", "In", "P", "In", "P", "In", "P", "In", "P", "In", "P", "In", "P", "In", "P", "In", "P", "In", "P", "In", "P", "In", "P", "In", "P", "In", "P", "In", "P", "In", "P"], "positions_A": [[8.309, 11.824, 0.805], [8.22, 1.372, 3.155], [2.126, 2.794, 2.989], [2.089, 4.398, 0.971], [0.047, 11.562, 5.024], [8.23, 1.406, 6.883], [2.132, 2.867, 6.97], [2.218, 4.594, 4.947], [8.348, 6.027, 0.881], [0.024, 7.595, 2.987], [2.108, 8.787, 3.149], [2.193, 10.24, 1.118], [8.223, 5.87, 4.931], [0.019, 7.594, 6.973], [2.194, 8.833, 6.905], [2.101, 10.275, 5.018], [4.186, 11.73, 0.919], [4.279, 1.254, 3.025], [6.21, 2.793, 3.129], [6.249, 4.303, 1.181], [4.13, 11.564, 4.998], [4.269, 1.269, 6.981], [6.209, 2.833, 6.977], [6.05, 4.363, 5.034], [4.15, 6.051, 0.944], [4.167, 7.483, 3.147], [6.24, 8.712, 3.057], [6.141, 10.2, 1.066], [4.184, 6.053, 5.001], [4.163, 7.458, 6.887], [6.15, 8.751, 6.95], [6.243, 10.226, 4.997], [8.299, 11.556, 8.994], [8.226, 1.398, 11.125], [2.143, 2.82, 10.974], [2.092, 4.445, 8.993], [0.04, 11.572, 12.989], [8.223, 1.433, 14.851], [2.102, 3.004, 15.141], [2.23, 4.592, 12.957], [8.337, 5.93, 9.039], [0.014, 7.621, 11.008], [2.109, 8.797, 11.094], [2.23, 10.139, 9.007], [8.245, 5.861, 12.909], [0.002, 7.572, 14.996], [2.169, 8.92, 14.954], [2.093, 10.268, 12.974], [4.195, 11.617, 8.979], [4.281, 1.258, 10.975], [6.205, 2.825, 11.016], [6.237, 4.236, 9.004], [4.127, 11.555, 12.944], [4.253, 1.388, 14.836], [6.213, 2.949, 14.961], [6.056, 4.384, 12.932], [4.149, 5.959, 9.026], [4.168, 7.497, 11.127], [6.229, 8.729, 11.047], [6.097, 10.077, 9.003], [4.182, 6.068, 12.973], [4.164, 7.478, 14.899], [6.155, 8.863, 15.053], [6.24, 10.223, 12.996], [-0.018, -0.092, 17.008], [-0.007, 1.5, 19.001], [2.073, 2.978, 19.066], [2.08, 4.53, 17.06], [0.001, 0.044, 21.097], [-0.001, 1.505, 23.181], [2.08, 2.971, 23.22], [2.074, 4.437, 21.149], [-0.003, 0.025, 25.249], [-0.001, 1.515, 27.311], [2.082, 2.976, 27.349], [2.08, 4.459, 25.283], [0.006, 0.055, 29.389], [0.015, 1.543, 31.439], [2.135, 2.938, 31.505], [2.091, 4.429, 29.44], [-0.052, 5.893, 17.028], [-0.017, 7.389, 19.077], [2.074, 8.849, 18.987], [2.092, 10.264, 16.872], [-0.006, 5.906, 21.138], [-0.005, 7.396, 23.198], [2.079, 8.865, 23.167], [2.076, 10.329, 21.079], [-0.005, 5.922, 25.27], [-0.003, 7.381, 27.353], [2.078, 8.856, 27.348], [2.079, 10.324, 25.262], [0.004, 5.892, 29.424], [0.007, 7.427, 31.439], [2.099, 8.847, 31.451], [2.087, 10.36, 29.414], [4.165, -0.063, 17.049], [4.158, 1.516, 19.035], [6.239, 2.994, 18.974], [6.23, 4.384, 16.828], [4.152, 0.041, 21.118], [4.155, 1.498, 23.208], [6.236, 2.969, 23.182], [6.239, 4.43, 21.091], [4.159, 0.026, 25.288], [4.162, 1.511, 27.361], [6.24, 2.983, 27.354], [6.239, 4.449, 25.265], [4.159, 0.072, 29.464], [4.157, 1.398, 31.637], [6.201, 2.901, 31.517], [6.234, 4.429, 29.465], [4.199, 5.918, 16.958], [4.167, 7.391, 19.029], [6.237, 8.867, 19.061], [6.218, 10.238, 16.939], [4.157, 5.901, 21.098], [4.158, 7.39, 23.168], [6.236, 8.863, 23.188], [6.238, 10.351, 21.125], [4.162, 5.926, 25.251], [4.164, 7.391, 27.334], [6.244, 8.862, 27.349], [6.24, 10.328, 25.271], [4.16, 5.901, 29.397], [4.16, 7.386, 31.449], [6.23, 8.827, 31.411], [6.239, 10.371, 29.406]]}, "run_times": ["r²SCAN+rVV10 relaxation of a strained layer in VASP, 2 runs (4 to 32 atoms): 53 to 2,450 s each on 16 vCPUs (AMD EPYC, Intel Xeon).", "r²SCAN and HSE06 levels of a strained layer in VASP, 2 runs (4 to 32 atoms): 90 to 2,146 s each on 16 vCPUs (AMD EPYC, Intel Xeon).", "r²SCAN levels of a strained layer, without and with spin–orbit coupling, in VASP, 2 runs (4 to 32 atoms): 52 to 1,002 s each on 16 vCPUs (AMD EPYC, Intel Xeon).", "r²SCAN relaxation of the superlattice in VASP (128 atoms): 4,002 s on 60 vCPUs (AMD EPYC)."]}